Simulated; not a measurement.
{"formula": "KPu2I6", "space_group": "P-31m", "property": "electric field gradients and quadrupole couplings", "method": {"name": "r²SCAN+U (U = 1 eV on Pu)", "program": "dft", "known_error": "In our tests on 74 crystals, none a known magnet or with a U, 83 quadrupole couplings lay typically 10% from the measured ones, but small ones can be far off, and in four salts with nearly degenerate d orbitals Fe's Mössbauer splittings were mostly 1.6 to 3 times too large."}, "notes": ["The gradients are for atoms at rest. Vzz is the tensor's principal value of largest size. A coupling is the size of eQVzz/h, for the isotope's tabulated quadrupole moment Q (Stone, IAEA, INDC(NDS)-0833, 2021).", "Spin–orbit coupling is left out, which can move the gradients at and beside Pu and I. In our tests it moved some heavy elements' by next to nothing, and Bi's in Bi₂Se₃ by over half.", "The remaining notes are on the crystal's structure and ground state.", "In our tests, r²SCAN+U put plutonium's dihalides, Pu₂Cl₅ and Pu₂Br₅ 40 to 110 meV per atom below mixtures of the metal and the trihalide. That is doubtful, since a study of the phase diagram of Pu and PuCl₃ found no lower chloride (Los Alamos report LADC-5728).", "r²SCAN+U can choose the wrong magnetic order, or give one to a crystal that really has none."], "caution": "The crystal's structure or ground state is in some doubt; see the notes after the results.", "values": {"sites": {"K": {"Vzz_1e21_V_per_m2": -0.095, "asymmetry": 0.54, "isotope": "39K", "quadrupole_coupling_size_MHz": 0.138, "highest_NQR_line_MHz": 0.072}, "Pu": {"Vzz_1e21_V_per_m2": null}, "I": {"Vzz_1e21_V_per_m2": -13.0, "asymmetry": 0.15, "isotope": "127I", "quadrupole_coupling_size_MHz": 217, "highest_NQR_line_MHz": 64.8}}}, "structure": {"cell": {"a": 8.114, "c": 7.657}, "sites": [["K", "1a", 0, 0, 0], ["Pu", "2d", "1/3", "2/3", 0.5], ["I", "6k", 0.3627, 0, 0.2591]], "relaxed_in": "r²SCAN+U (U = 1 eV on Pu)", "starting_structure": "a guess, made by putting other elements into another crystal's structure, and relaxing or resizing it with learned potentials"}, "ground_state": {"method": "r²SCAN+U", "program": "dft", "energy_above_hull_meV_per_atom": 0, "magnetic_order": "ferromagnetic", "kind_of_order_is_decided_in_this_method": false}, "notes_on_the_results": {"notes": ["In 10²¹ V/m², Vzz comes out as +14.3 (asymmetry 0.55) at Pu. That isn't given as a value, since the f shell may be partly filled, and this calculation can't be relied on for which of its orbitals are filled.", "By Löwdin's projections, I's p orbital along the axis of Vzz holds 1.84 electrons, and the two across it 1.75 each on average. These counts move charge from anions to cations, so they compare only between sites with like neighbours, and to about 0.03 electron. In our tests an imbalance of under 0.2 electron followed the gradient poorly.", "The gradients are those of the magnetic state, whose order, uneven filling of the orbitals or slight distortion can give a site a gradient or an asymmetry that the structure's symmetry forbids. Where it makes a site's atoms differ, the largest is given. Vzz runs from −13.0 to −11.9 at I. An NQR line leaves out the hyperfine field of that order, which would split it.", "The remaining notes are on the crystal's structure and ground state.", "The ground state's moments on plutonium are the spins alone, without the orbital moments that spin–orbit coupling brings. The real moments on plutonium, and their order, may be quite different, or they may vanish.", "The magnetic order is undecided, since the lowest states are too close to rank with confidence.", "An order of the f orbitals strains the crystal by up to 1.1% and shifts atoms by up to 0.03 Å, which is averaged out in the structure that is given.", "The electrons with a U may settle in several states, and this is the lowest that a search found in this cell. An order of f orbitals can distort a crystal far more here than it really does."]}, "run_times": {"this_property": ["r²SCAN+U single point with electric field gradients (9 atoms, 96 k-points, spin-polarised): 56 s on 16 vCPUs (Intel Xeon).", "r²SCAN+U single point (9 atoms, 96 k-points, spin-polarised): 62 s on 16 vCPUs (Intel Xeon).", "Together these used 31 vCPU-minutes."]}}